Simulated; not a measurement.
{"formula": "C2H4ONF", "space_group": "P-1", "property": "effective masses", "method": {"name": "r²SCAN+rVV10 without spin–orbit coupling or phonons, as the bare bands' conductivity masses, averaged over each edge's carriers at 300 K", "program": "The DFT code and BoltzTraP2 26.3.1"}, "notes": ["A carrier's mass is the harmonic mean over directions.", "The distance to the next band is the least at one k-point, among the states within 0.1 eV of the edge.", "Coordinates of k are in the reciprocal axes of the conventional cell.", "The remaining notes are on the crystal's structure and ground state.", "In a crystal of molecules, the gap in r²SCAN+rVV10 was typically 35 to 45% narrower than by G₀W₀ in our tests."], "caution": "Some of these results are doubtful; see the notes after them.", "structure": {"cell": {"a": 5.056, "b": 4.983, "c": 6.488, "alpha": 100.65, "beta": 102.59, "gamma": 98.35}, "sites": [["C", "2i", 0.1553, 0.3877, 0.1983], ["C", "2i", 0.2635, 0.6719, 0.3453], ["H", "2i", 0.1513, 0.8211, 0.279], ["H", "2i", 0.2324, 0.6685, 0.5063], ["H", "2i", 0.2568, 0.0701, 0.0077], ["H", "2i", 0.4665, 0.6518, 0.8556], ["O", "2i", 0.0941, 0.7148, 0.8345], ["N", "2i", 0.3302, 0.2613, 0.1109], ["F", "2i", 0.4556, 0.2419, 0.6363]], "relaxed_in": "r²SCAN+rVV10", "starting_structure": "a measured one from the Crystallography Open Database"}, "values": {"electron_mass_mₑ": 1.6, "electron_masses_by_direction_mₑ": {"at 12° from [1−1−1]": 1.0, "at 21° from [110]": 1.6, "at 15° from [01−1]": 2.9}, "electron_density_of_states_mass_mₑ": 1.6, "effective_density_of_conduction_states_at_300_K_per_cm3": 5.2e+19, "conduction_bottom_at": "zone-boundary point k = (0, 0.5, 0)", "distance_to_the_next_conduction_band_eV": 0.8, "hole_mass_mₑ": 4.0, "hole_masses_by_direction_mₑ": {"at 17° from [011]": 1.8, "at 5° from [11−1]": 6.9, "at 28° from [1−10]": 26}, "hole_density_of_states_mass_mₑ": 7.5, "effective_density_of_valence_states_at_300_K_per_cm3": 5.2e+20, "valence_top_at": "zone-boundary point k = (0.5, 0, 0)", "distance_to_the_next_valence_band_eV": 0.19}, "ground_state": {"method": "r²SCAN+rVV10", "program": "dft", "energy_above_hull_meV_per_atom": 204, "magnetic_order": "none"}, "notes_on_the_results": {"notes": ["The remaining notes are on the crystal's structure and ground state.", "Its volume ends 12% smaller and its cell's b ends 7% shorter than in the measured structure from which it began. The calculation leaves out thermal and zero-point expansion."], "on_the_method": {"known_error": "We have no test on crystals of molecules or on bands as narrow as its holes', whose masses depend strongly on the functional, and whose real carriers often hop as small polarons."}}, "run_times": {"this_property": ["r²SCAN+rVV10 single point with band energies, 5 runs (18 atoms, 72 k-points): from 6 s (bands at 260 k-points) to 11 s (bands at 320 k-points) on 16 vCPUs, summing to 40 s.", "BoltzTraP2, band interpolation and Boltzmann transport (18 atoms, 4 bands, 730 irreducible k-points): 16 s on 4 vCPUs (AMD EPYC).", "Together these used 12 vCPU-minutes."]}}